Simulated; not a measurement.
{"formula": "CH6ClN2NaO2", "space_group": "Pmn2_1", "property": "spin–orbit splittings at the band edges", "method": {"name": "r²SCAN with spin–orbit coupling", "program": "dft", "known_error": "In our tests on 11 semiconductors with no atom heavier than tellurium, r²SCAN's split-off energies were typically 5% under the measured ones (in Carrier and Wei, arXiv:cond-mat/0403409), while its gaps are usually too narrow, and its spin splittings have had only one test against measurement (Sakano et al., arXiv:1205.3005)."}, "notes": ["The bands, and so the gap, were made self-consistent with spin–orbit coupling, with no atom moved.", "Coordinates of k are in the reciprocal axes of the conventional cell.", "The remaining notes are on the crystal's structure and ground state.", "The gap in r²SCAN+rVV10 is typically 20 to 30% too narrow, by our tests."], "values": {"r²SCAN_gap_without_the_coupling_eV": 5.62, "r²SCAN_gap_with_the_coupling_eV": 5.62, "valence_top_at": "near k = (0, 0, 0.4)", "conduction_bottom_at": "Γ", "valence_spin_splitting_meV": 0, "conduction_spin_splitting_meV": 0, "conduction_spin_splitting_coefficient_α_eV_Å": "under 0.05"}, "structure": {"cell": {"a": 17.257, "b": 6.354, "c": 5.073}, "sites": [["Na", "2a", 0, 0.0008, 0], ["Na", "2a", 0, 0.4766, 0.0057], ["C", "4b", 0.1622, 0.2544, 0.2087], ["O", "2a", 0, 0.2393, 0.6511], ["O", "2a", 0, 0.7425, 0.3192], ["O", "4b", 0.0895, 0.2376, 0.2026], ["N", "4b", 0.1976, 0.3844, 0.3794], ["N", "4b", 0.2073, 0.1453, 0.0409], ["H", "4b", 0.0441, 0.7446, 0.4397], ["H", "4b", 0.0433, 0.24, 0.5264], ["H", "4b", 0.1652, 0.4708, 0.5054], ["H", "4b", 0.1822, 0.0283, 0.9356], ["H", "4b", 0.2343, 0.8445, 0.5513], ["H", "4b", 0.2559, 0.3807, 0.4025], ["Cl", "4b", 0.1169, 0.733, 0.7868]], "relaxed_in": "r²SCAN+rVV10", "starting_structure": "a measured one from the Crystallography Open Database"}, "ground_state": {"method": "r²SCAN+rVV10", "program": "dft", "energy_above_hull_meV_per_atom": 20, "magnetic_order": "none"}, "notes_on_the_results": {"notes": ["Without the coupling, neither edge is a threefold level that lies clear of the other bands, so no split-off energy is given.", "Spins at the valence edge: the band's two branches lie within 1 meV of each other. The edge lies 0.129 Å⁻¹ from the zone-boundary point k = (0, 0, 0.5), where time reversal makes them meet, and 35 meV higher than the band there. That is more than the splitting, so the edge has been moved by something else, and no linear coefficient describes it.", "Spins at the conduction edge: the band's two branches lie within 1 meV of each other. Near Γ they have no splitting that is linear in k, or one with a coefficient under 0.05 eV Å."]}, "run_times": {"this_property": ["r²SCAN single point (52 atoms, 18 k-points): 23 s on 4 vCPUs (AMD EPYC).", "r²SCAN single point (52 atoms, 80 k-points): 22 s on 16 vCPUs (AMD EPYC).", "r²SCAN single point with band energies, 2 runs (52 atoms, 18 k-points): 12 s (bands at 11 k-points) and 25 s (bands at 49 k-points) on 16 vCPUs (AMD EPYC).", "r²SCAN+SOC single point with band energies (52 atoms, 18 k-points, with a search for the band edges over many further k-points): 2.3 min on 16 vCPUs (AMD EPYC).", "Together these used 54 vCPU-minutes."]}}